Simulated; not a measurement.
{"formula": "RbGe3NbO9", "space_group": "P-6c2", "property": "spin–orbit splittings at the band edges", "method": {"name": "r²SCAN with spin–orbit coupling", "program": "dft", "known_error": "In our tests on 11 semiconductors with no atom heavier than tellurium, r²SCAN's split-off energies were typically 5% under the measured ones (in Carrier and Wei, arXiv:cond-mat/0403409), while its gaps are usually too narrow, and its spin splittings have had only one test against measurement (Sakano et al., arXiv:1205.3005)."}, "notes": ["The bands, and so the gap, were made self-consistent with spin–orbit coupling, with no atom moved.", "The remaining notes are on the crystal's structure and ground state.", "In a wide-gap oxide of Ti, V, Nb, Ta, Mo or W, the gap in r²SCAN is typically 0 to 15% below the measured edge of absorption, by our tests."], "caution": "Some of these results are doubtful; see the notes after them.", "structure": {"cell": {"a": 7.072, "c": 10.218}, "sites": [["Rb", "2a", 0, 0, 0], ["Ge", "6k", 0.4539, 0.0442, 0.25], ["Nb", "2c", "1/3", "2/3", 0], ["O", "6k", 0.4031, 0.2641, 0.25], ["O", "12l", 0.1059, 0.4359, 0.1105]], "relaxed_in": "r²SCAN", "starting_structure": "a measured one from the Crystallography Open Database"}, "values": {"r²SCAN_gap_without_the_coupling_eV": 3.98, "r²SCAN_gap_with_the_coupling_eV": 3.98, "valence_top_at": "M", "conduction_bottom_at": "Γ", "valence_spin_splitting_meV": 0, "valence_spin_splitting_coefficient_α_eV_Å": "under 0.05", "conduction_spin_splitting_meV": 0, "conduction_spin_splitting_coefficient_α_eV_Å": "under 0.05"}, "ground_state": {"method": "r²SCAN", "program": "dft", "energy_above_hull_meV_per_atom": 10, "magnetic_order": "none"}, "notes_on_the_results": {"notes": ["Without the coupling, the conduction edge at Γ has three levels within 266 meV. With it, the second pair of levels there lies 227 meV higher than the first, and the third 304 meV higher. The closest fit to one threefold level has a split-off energy of 99 meV, with the reverse of the coupling's sign in p orbitals. That doesn't count as a value, since unrelated levels can fit an energy so far under their spread by chance.", "Without the coupling, the valence edge isn't a threefold level that lies clear of the other bands, so it gets no split-off energy.", "Spins at the valence edge: the band's two branches lie within 1 meV of each other. Near M they have no splitting that is linear in k, or one with a coefficient under 0.05 eV Å.", "Spins at the conduction edge: the band's two branches lie within 1 meV of each other. Near Γ they have no splitting that is linear in k, or one with a coefficient under 0.05 eV Å."]}, "run_times": {"this_property": ["r²SCAN+SOC single point with band energies (28 atoms, 48 k-points, with a search for the band edges over many further k-points): 88 s on 16 vCPUs (AMD EPYC)."]}}